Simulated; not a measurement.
{"material": "I4/mmm TaNi₂(001) on Fm-3m HgPo(100)", "family": "joints between two conductors", "design": {"substrate": "HgPo", "film": "TaNi2", "fit": 1}, "method": "One abrupt interface between two stoichiometric slabs in vacuum, at 0 K, with the film strained to the substrate. Indices are on the axes of each space group's standard setting. Each crystal was relaxed beforehand in r²SCAN+rVV10 in VASP. The learned potential PET-MAD ranked its faces and endings, and with D3 chose the arrangement, and but for magnetic metals and some other magnets set the film's thinning and inner displacements and each slab's far face, which DFT holds as they are. r²SCAN+rVV10 in our DFT code (PAW, 480 eV, dipole correction) relaxed up to 6 Å on each side of the interface, and the same atoms of each slab alone, for up to three pairs of endings. The values are those of the pair with the highest work of separation less the cost of its two cuts, which is the potential's less what the bare slabs gain in DFT.", "check_against_measurements": {"summary": "The works were compared with published values for 30 pairs. The 6 pairs of solid elements, whose values rest on estimated surface energies, were 0.27 J/m² off (root mean square), but the 24 of a metal on a carbide, nitride or boride, mostly measured as liquid drops and then raised by 28% (the median by which the solid metals' calculated surface energies exceed their liquids' measured surface tensions), were 1.3 J/m² too high on average, and their differences hardly beat predicting none (1.15 against 1.26 J/m²). The work functions of 41 faces, nearly all of elements, were 0.31 eV off, and 0.11 eV too low on average. Works between other compounds, and the distance, are unchecked. About a fifth of the library was added after this comparison: most of its magnets, ordered alloys and semimetals, every crystal of over 24 atoms, and those with Pr, Nd or a noble gas.", "properties": {"work of separation": {"bar": "missed, with an error in a change of 1.18 J/m², against a bar of 0.45 and 1.44 for predicting no change", "least_change_taken_as_resolved": "1.45 J/m²"}, "contact potential": {"bar": "missed, with an error in a change of 0.41 eV, against a bar of 0.30 and 0.82 for predicting no change", "least_change_taken_as_resolved": "0.45 eV"}}}, "warnings": ["Nothing tests how far the two crystals would react in time, or whether this interface could be grown. Other faces, endings or oxygen contents can give very different values."], "caution": "Some of these results are doubtful; see the notes after them.", "substrate": {"formula": "HgPo", "space_group": "Fm-3m", "lattice_lengths_A": [6.222, 6.222, 6.222], "face": "(100)", "cells_in_the_ending": 1, "outer_planes_before_relaxing": "HgPo, HgPo at 3.1 Å", "on_the_relaxed_bare_face": "each element's outermost atom lies at a depth of 0.0 Å for Hg and 0.1 Å for Po", "bare_work_function_eV": 4.63}, "film": {"formula": "TaNi2", "space_group": "I4/mmm", "lattice_lengths_A": [3.135, 3.135, 7.807], "face": "(001)", "cells_in_the_ending": 1, "outer_planes_before_relaxing": "Ni, Ta at 1.3 Å, Ni at 2.6 Å", "on_the_relaxed_bare_face": "each element's outermost atom lies at a depth of 0.0 Å for Ni and 1.3 Å for Ta", "note": "The lattice lengths are the unstrained crystal's, and the bare levels the strained film's.", "bare_work_function_eV": 5.19}, "fit": "2 cells of TaNi₂(001) on 1 of HgPo(100), with [110] along [011], in 19.4 Å² and 26 atoms; the film is strained by −0.8% and −0.8% in the plane and +0.7% along its normal", "values": {"work_of_separation_J_per_m2": 3.0, "shortest_distance_across_A": 2.75, "contact_potential_eV": 0.57}, "standard_errors": {}, "definitions": {"work_of_separation_J_per_m2": "The energy to part the interface into two relaxed slabs, with the film still strained.", "shortest_distance_across_A": "The shortest distance between an atom of the substrate and one of the film.", "contact_potential_eV": "The film's work function less the substrate's, on the bare faces that join."}, "search": ["the learned potential PET-MAD, with D3's dispersion, relaxed 32 placings, and has a work of separation of 2.86 J/m² for this one", "HgPo ends, before relaxing and in one cell of its face, in HgPo, HgPo at 3.1 Å", "TaNi₂ ends, before relaxing and in one cell of its face, in Ni, Ta at 1.3 Å, Ni at 2.6 Å"], "other_endings": [], "bonding": "shortest distance across 2.75 Å (Ni–Hg, the film's atom first); contacts within 1.17 times their covalent radii and 0.7 Å of both atoms' shortest: Ni–Hg 20.7 per nm² at 2.75–2.76 Å, Ni–Po 20.7 per nm² at 2.77–2.79 Å, Ta–Hg 5.2 per nm² at 3.04 Å, Ta–Po 5.2 per nm² at 3.08 Å", "structure": {"cell_A": [[4.4, 0.0, 0.0], [0.0, 4.4, 0.0], [0.0, 0.0, 35.84]], "symbols": "Hg Po Hg Po Hg Po Hg Po Ni Ta Ni Ni Ta Ni Ni Ta Ni Ni Ta Ni Ni Ta Ni Ni Ta Ni", "substrate_atoms": 8, "positions_from_the_learned_potential_A": [[2.2, 2.19, 7.08], [4.39, 4.4, 7.02], [0.02, 0.0, 10.2], [2.22, 2.2, 10.26], [2.22, 2.17, 13.23], [0.02, 4.38, 13.7], [0.05, 4.38, 16.62], [2.27, 2.18, 16.69], [0.05, 2.17, 28.82], [0.05, 4.37, 27.57], [0.06, 2.18, 26.21], [0.06, 4.38, 24.94], [0.06, 2.18, 23.63], [0.05, 4.39, 22.31], [0.06, 2.19, 21.02], [0.05, 4.38, 19.75], [0.08, 2.19, 18.38], [2.25, 4.37, 28.82], [2.25, 2.17, 27.57], [2.26, 4.38, 26.21], [2.26, 2.18, 24.94], [2.26, 4.38, 23.63], [2.26, 2.17, 22.31], [2.25, 4.36, 21.02], [2.26, 2.17, 19.75], [2.23, 4.37, 18.38]], "relaxed_positions_A": [[2.2, 2.19, 7.08], [4.39, 4.4, 7.02], [0.02, 0.0, 10.2], [2.22, 2.2, 10.26], [2.25, 2.16, 13.19], [0.04, 4.37, 13.86], [0.05, 4.38, 16.74], [2.25, 2.18, 16.7], [0.05, 2.17, 28.85], [0.05, 4.37, 27.61], [0.06, 2.18, 26.25], [0.06, 4.38, 24.98], [0.06, 2.18, 23.67], [0.06, 4.38, 22.32], [0.05, 2.18, 21.03], [0.06, 4.38, 19.78], [0.07, 2.17, 18.4], [2.25, 4.37, 28.85], [2.25, 2.17, 27.61], [2.26, 4.38, 26.25], [2.26, 2.18, 24.98], [2.26, 4.38, 23.67], [2.25, 2.18, 22.32], [2.26, 4.38, 21.03], [2.26, 2.18, 19.78], [2.25, 4.38, 18.4]], "largest_force_eV_per_A": 0.041}, "notes_on_the_results": {"warnings": ["In the joined cell, through much of the slab of HgPo, some distances between neighbours have changed by about 0.5 Å beyond any strain, so it may no longer have the structure that is named."]}, "run_times": ["structure search with the learned potential PET-MAD and D3 (26 atoms): 77 s on 16 vCPUs (AMD EPYC).", "r²SCAN+rVV10 relaxation of a slab in our DFT code, 2 runs (8 to 26 atoms): 42 to 587 s each on 16 vCPUs (Intel Xeon).", "r²SCAN+rVV10 single point of a slab in our DFT code, 2 runs (8 to 26 atoms): 29 to 243 s each on 16 vCPUs (Intel Xeon).", "r²SCAN+rVV10 relaxation of a slab in our DFT code (18 atoms): 45 s on 16 vCPUs (Intel Xeon).", "r²SCAN+rVV10 single point of a slab in our DFT code (18 atoms): 24 s on 16 vCPUs (Intel Xeon)."]}